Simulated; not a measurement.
{"formula": "Na3UO4", "space_group": "P2/c", "property": "orbital make-up of the electronic states", "method": {"name": "r²SCAN+U (U = 1 eV on uranium), with Löwdin's projections of the states", "program": "dft", "known_error": "We haven't tested it with a U on an f shell, and without a U another choice of orbitals often changes a share by 10 to 60% of itself, and typically moves a centre by 0.1 eV, or by 0.3 for an early metal's d and 0.7 for a metal's p."}, "notes": ["The DFT code projects the states on free atoms' orbitals, made orthogonal by Löwdin's method, and our own script averages over energy, so counts and shares are approximate.", "A shell's centre is the mean energy of the middle 80% of its filled states, over all its element's atoms, and its marks are the means around their 10% and 90% points. Its count includes its share of the bonds, so a formally empty shell has one too.", "What a shell has below the lowest energy that is counted, as in the 2s bands of N, O and F, is left out, so its count can be short.", "Energies are from the valence-band top, and states are counted down to −12 eV. A shell may have gaps between its marks, so its centre is a mean and needn't be a level. Weight in a distant band can pull a mark far out, and the centre too.", "The U lowers the filled states of the shell that it acts on and raises the empty ones, so these figures depend on its size.", "In reality the 5f states of U are much changed by spin–orbit coupling and by correlation, which are left out, so their figures are only a rough guide.", "The shares of the highest filled and the lowest empty state are means over any states that are degenerate with them. Those within 0.3 eV can differ, since a flatter band nearby can outweigh that state.", "The rest of the states lies in shells that aren't named, such as most elements' outer s, or in no orbital, as between the atoms. Most metals' empty p shells aren't projected on, so their neighbours' counts and shares take in part of that weight.", "The d shell of U is wide enough to take in part of the neighbours' states, so its weight in the filled states can be too high.", "The remaining notes are on the crystal's structure and ground state.", "The ground state's moments on uranium are the spins alone, without the orbital moments that spin–orbit coupling brings. The real moments on uranium, and their order, may be quite different, or they may vanish.", "In our tests on UO₂, CeO₂ and CeF₃, the gap in r²SCAN+U was about 1 to 3 eV too narrow (against the measured gaps in Chen and Kaltsoyannis, J. Phys. Chem. C 126, 11426, 2022; Lukens et al., Chemical Science, 2023; and Itoh et al., Journal of Luminescence, 2009).", "With spin–orbit coupling a gap in r²SCAN+U is usually too narrow, so it needn't be nearer the real one than the gap without.", "r²SCAN+U can choose the wrong magnetic order, or give one to a crystal that really has none."], "caution": "The crystal's structure or ground state is in some doubt; see the notes after the results.", "structure": {"cell": {"a": 5.836, "b": 6.75, "c": 5.906, "beta": 110.49}, "sites": [["Na", "2e", 0, 0.0957, 0.25], ["Na", "2e", 0, 0.6327, 0.25], ["Na", "2f", 0.5, 0.8771, 0.25], ["U", "2f", 0.5, 0.3605, 0.25], ["O", "4g", 0.2689, 0.15, 0.0332], ["O", "4g", 0.2924, 0.4026, 0.5049]], "relaxed_in": "r²SCAN+U (U = 1 eV on uranium)", "starting_structure": "a calculated one from the Alexandria database"}, "values": {"filled_shells": {"U 6d": {"electrons_per_atom": 1.7, "centre_eV": -3.84, "lower_mark_eV": -4.5, "upper_mark_eV": -2.6}, "U 5f": {"electrons_per_atom": 2.6, "centre_eV": -1.54, "lower_mark_eV": -3.3, "upper_mark_eV": 0.0}, "O 2p": {"electrons_per_atom": 4.9, "centre_eV": -2.78, "lower_mark_eV": -4.2, "upper_mark_eV": -1.6}}, "shares_within_0.3_eV_of_the_valence_band_top_percent": {"U 5f": 98, "O 2p": 2}, "shares_within_0.3_eV_of_the_conduction_band_bottom_percent": {"U 5f": 87, "O 2p": 6, "U 6d": 4, "the rest": 3}, "shares_of_the_highest_filled_state_percent": {"U 5f": 98, "O 2p": 2}, "shares_of_the_lowest_empty_state_percent": {"U 5f": 87, "O 2p": 5, "U 6d": 5, "the rest": 3}}, "ground_state": {"method": "r²SCAN+U", "program": "dft", "energy_above_hull_meV_per_atom": 6, "magnetic_order": "antiferromagnetic"}, "notes_on_the_results": {"notes": ["The remaining notes are on the crystal's structure and ground state.", "The crystal lies 6 meV per atom above another structure of this formula, one built by analogy with a form of Na₃NpO₄, in space group Fmmm.", "The electrons with a U may settle in several states, and this is the lowest that a search found in this cell."]}, "run_times": {"this_property": ["r²SCAN+U single point with density of states (16 atoms, 100 k-points, 900-point k-mesh for the density of states, spin-polarised): 3.7 min on 16 vCPUs (Intel Xeon)."]}}